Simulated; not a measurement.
{"formula": "NiP2O7", "space_group": "P-1", "property": "refractive index and optical absorption", "method": {"name": "r²SCAN+U by independent particles, moved to HSE06's gap, without excitons, local fields, phonons or spin–orbit coupling", "program": "dft"}, "notes": ["The onsets share the error of HSE06's gap. In our tests on eight compounds of Cr, Fe, Co or Ni without moments, HSE06's gap was always wider than the measured one, by 0.5 to 2.3 eV, about as much as it lay above plain r²SCAN's.", "The remaining notes are on the crystal's structure and ground state.", "In a compound of low-spin Fe, Co or Ni without moments, the gap in r²SCAN+U can be too wide as well as too narrow."], "caution": "Some of these results are doubtful; see the notes after them.", "values": {"refractive_index_at_long_wavelengths": 2.32, "electronic_permittivity": 5.37, "refractive_index_at_589_nm": 2.94, "refractive_index_at_589_nm_by_polarisation": {"at 53° from a": 2.38, "at 33° from c": 2.89, "at 44° from a": 3.45}, "birefringence_at_long_wavelengths": 0.39, "birefringence_at_589_nm": 1.067, "abbe_number": null, "onset_of_direct_absorption_at_1_per_μm_eV": 2.14, "onset_above_band_gap_eV": 0.14, "onset_of_direct_absorption_at_10_per_μm_eV": 2.32, "direct_absorption_at_589_nm_per_μm": 0.31, "efficiency_of_an_ideal_solar_cell_0.5_μm_thick_by_direct_absorption_percent": 18.6}, "structure": {"cell": {"a": 4.6, "b": 6.652, "c": 7.599, "alpha": 91.2, "beta": 92.84, "gamma": 105.18}, "sites": [["Ni", "1a", 0, 0, 0], ["Ni", "1h", 0.5, 0.5, 0.5], ["P", "2i", 0.0246, 0.6388, 0.2623], ["P", "2i", 0.3908, 0.7565, 0.8115], ["O", "2i", 0.1414, 0.329, 0.5755], ["O", "2i", 0.143, 0.8339, 0.1584], ["O", "2i", 0.197, 0.532, 0.8659], ["O", "2i", 0.1949, 0.9094, 0.8152], ["O", "2i", 0.3036, 0.5589, 0.2987], ["O", "2i", 0.3443, 0.2116, 0.0535], ["O", "2i", 0.4555, 0.74, 0.6163]], "relaxed_in": "r²SCAN+U (U = 2.4 eV on Ni)", "starting_structure": "a calculated one from the Open Quantum Materials Database"}, "ground_state": {"method": "r²SCAN+U", "program": "dft", "energy_above_hull_meV_per_atom": 178, "magnetic_order": "none", "kind_of_order_is_decided_in_this_method": false}, "notes_on_the_results": {"notes": ["The shift to HSE06's gap, of 1.14 eV, is probably set by d or f levels. It would then be false for the other transitions, and this spectrum far from the real one.", "Every transition is moved up by 1.14 eV, which makes the least direct gap 2.08 eV, as in HSE06. The band gap in HSE06 is 2.00 eV, and without phonons nothing is absorbed between the two.", "The transition across r²SCAN+U's least direct gap, at Γ, is forbidden or nearly so: its Kane energy 2|p|²/m is under 0.01 eV. No transition at that point up to 3.0 eV higher has a mean Kane energy of 1 eV.", "Some polarisation reaches 1 per μm at 2.11 eV, and at 2.33 eV all of them do, a spread of 0.22 eV. The first polarisation lies at 40° from c and the last at 48° from b, 87° apart.", "Up to 9 eV, the mean ε₂, smoothed by 0.1 eV, has peaks of 8.1 at 3.1 eV and 1.3 at 6.8 eV.", "Light of 589 nm lies above the direct gap, so the index there is the real part of a complex one, which we haven't tested and which can change fast with the wavelength. The mean index rises by 0.3875 from 656 to 486 nm, for an Abbe number of 5.0, which doesn't count, since the crystal absorbs at or near those wavelengths.", "Sunlight (AM1.5G) offers 14.6 mA/cm² above the band gap of 2.00 eV, of which a film 500 nm thick on a mirror, with no reflection at its front, absorbs 11.9 by direct transitions. With only the radiative loss of a perfect absorber with that gap, a film's efficiency would be 18.6%. That is as uncertain as the absorption near the edge.", "The shift exceeds the gap that it corrects, so the strength of the absorption near the edge is uncertain.", "If this gap lies between the filled and the empty d levels of Ni, HSE06 may overstate it, since in pyrite it sets such levels over 1 eV farther apart than GW does (Zhang and Jiang, 2021, Front. Chem. 9, 747972). The onsets would then be too high, and the index too low.", "The remaining notes are on the crystal's structure and ground state.", "A rougher run with a net moment of 2 μB held in the primitive cell lay 101 meV per atom lower, so a state with moments probably lies lower."], "on_the_method": {"known_error": "In our test on pyrite, in which so large a shift was set by d levels, this method put the edge of absorption over 1 eV too high."}}, "run_times": {"this_property": ["HSE06 single point with band energies (20 atoms, 72 k-points, bands at 7 k-points): 43 s on 16 vCPUs (Intel Xeon).", "r²SCAN+U single point with independent-particle optics (20 atoms, 180 k-points, 133 bands, k·p interpolation between the k-points): 49 s on 16 vCPUs (Intel Xeon).", "r²SCAN+U single point with independent-particle optics (20 atoms, 180 k-points, 1 k-point for the optics, 35 empty bands): 27 s on 16 vCPUs (Intel Xeon).", "Together these used 32 vCPU-minutes."]}}